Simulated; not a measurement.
{"formula": "Cu3N", "space_group": "Pm-3m", "property": "the band gap in the modified Becke–Johnson potential, a semilocal stand-in for a hybrid", "method": {"name": "the mBJ potential, starting from the crystal as relaxed in r²SCAN", "program": "VASP 6.6.1", "run_in": "mBJ", "in_general": "Tran and Blaha's potential (2009) is made for gaps. It is self-consistent on the ground state's structure and magnetic order, without spin–orbit coupling. In our tests against measured gaps, it erred by 0.2 eV without bias for 29 common s–p semiconductors, where r²SCAN was 0.55 too low. mBJ averaged 0.7 too low for wide-gap insulators, 0.4 for empty d shells and 1.3 for copper(I). Open d shells can be far off. VASP gives the potential and its levels, and our own scripts find the band edges.", "caveats": ["The authors of mBJ fitted its two parameters to the measured band gaps of 23 solids, and this crystal may have been among them."]}, "structure": {"cell": {"a": 3.788}, "sites": [["Cu", "3c", 0, 0.5, 0.5], ["N", "1b", 0.5, 0.5, 0.5]], "relaxed_in": "r²SCAN", "starting_structure": "a measured one from the Crystallography Open Database"}, "values": {"band_gap_in_mBJ_in_eV": 0.34, "excess_of_the_least_direct_gap_over_the_band_gap_in_mBJ_in_eV": 0.68}, "notes_on_the_results": {"notes": ["Band gap in mBJ, by VASP, on the structure that r²SCAN gave: 0.34 eV, indirect, from R to M. The least direct gap is 1.02 eV, at a point near k = (0.5, 0.5, 0.25). Here k is in the reciprocal axes of the conventional cell.", "The potential's strength c, which follows from the cell's mean of |∇ρ|/ρ, is 1.27. Becke and Johnson's own potential has c = 1.", "Band gap in r²SCAN itself, by our DFT code in the ground state: 0.23 eV, indirect, from R to M."]}, "run_times": {"this_calculation": ["VASP, mBJ ground state and band-edge search (4 atoms, 500 k-points): 40 s on 16 vCPUs (AMD EPYC)."]}}